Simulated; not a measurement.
{"formula": "CsLi2BaCl5", "space_group": "P4/mmm", "property": "effective masses", "method": {"name": "r²SCAN+rVV10 without spin–orbit coupling or phonons, as the bare bands' conductivity masses, averaged over each edge's carriers at 300 K", "program": "The DFT code and BoltzTraP2 26.3.1", "known_error": "In our tests against HSE06 with spin–orbit coupling, r²SCAN's mean masses were 8% off for the electrons of 12 semiconductors and 13% off for the holes of nine, which were mostly too light."}, "notes": ["A carrier's mass is the harmonic mean over directions.", "The distance to the next band is the least at one k-point, among the states within 0.1 eV of the edge.", "Coordinates of k are in the reciprocal axes of the conventional cell.", "The remaining notes are on the crystal's structure and ground state.", "The gap of a halide in r²SCAN+rVV10 is typically 25 to 35% too narrow, by our tests."], "caution": "Some of these results are doubtful; see the notes after them.", "structure": {"cell": {"a": 4.99, "c": 9.505}, "sites": [["Cs", "1a", 0, 0, 0], ["Li", "2h", 0.5, 0.5, 0.242], ["Ba", "1b", 0, 0, 0.5], ["Cl", "1c", 0.5, 0.5, 0], ["Cl", "4i", 0, 0.5, 0.3009]], "relaxed_in": "r²SCAN+rVV10", "starting_structure": "a calculated one from the Alexandria database"}, "values": {"electron_mass_mₑ": 0.94, "electron_masses_by_direction_mₑ": {"in the ab plane": 0.85, "along c": 1.2}, "electron_density_of_states_mass_mₑ": 1.2, "effective_density_of_conduction_states_at_300_K_per_cm3": 3.3e+19, "conduction_bottom_at": "M", "distance_to_the_next_conduction_band_eV": 0.8, "hole_mass_mₑ": 2.6, "hole_masses_by_direction_mₑ": {"in the ab plane": 1.8, "along c": 18}, "hole_density_of_states_mass_mₑ": 10, "effective_density_of_valence_states_at_300_K_per_cm3": 8.5e+20, "valence_top_at": "near k = (0.38, 0.38, 0.5)", "distance_to_the_next_valence_band_eV": 0.0}, "ground_state": {"method": "r²SCAN+rVV10", "program": "dft", "energy_above_hull_meV_per_atom": 4, "magnetic_order": "none"}, "notes_on_the_results": {"notes": ["HSE06 puts the conduction bottom at Γ, so the electrons' masses may differ from these."]}, "run_times": {"this_property": ["r²SCAN+rVV10 single point with band energies, 3 runs (9 atoms, 75 k-points): from 8 s (bands at 1 k-point) to 24 s (bands at 61 k-points) on 4 vCPUs (Intel Xeon), summing to 44 s.", "r²SCAN+rVV10 single point with band energies, 4 runs (9 atoms, 75 k-points): from 4 s (bands at 183 k-points) to 13 s (bands at 320 k-points) on 16 vCPUs, summing to 38 s.", "BoltzTraP2, band interpolation and Boltzmann transport (9 atoms, 9 bands, 482 irreducible k-points): 19 s on 4 vCPUs (AMD EPYC).", "Together these used 14 vCPU-minutes."]}}